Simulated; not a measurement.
{"subject": "a clean grain boundary", "material": "MgO (rock salt)", "boundary": "Σ9 (771)/(-5-57)[1-10] asymmetric tilt boundary", "method": "Plane-wave PAW DFT in our DFT code, at 0 K, without vibrations or spin–orbit coupling. The cell is a periodic bicrystal of 142 atoms, with two equivalent boundaries about 16 Å apart. r²SCAN relaxed its atoms (to 0.01 eV/Å, from a shaken start in place of the program's test for saddles) and its third vector, with the other two held at r²SCAN's bulk lattice. The boundary's energy is the bicrystal's excess over the perfect crystal, on the same k-points in the plane. The work of separation is the energy to part one boundary into two faces in 2 times its repeat, so it has no plastic work and no larger reconstruction. The faces are as the cut leaves them, and may keep part of the boundary. They may also be rough, or rebuild within that repeat as they relax. r²SCAN relaxed the faces on a coarser mesh, and their energy is on one as fine as the bicrystal's. Wherever its k-points in the plane aren't the bicrystal's, the work counts from a further single point of the bicrystal on them. The values in HSE06 and PBEsol are single points on r²SCAN's structures, scaled evenly to each method's own bulk volume. The bicrystal's mesh has 11 k-points (7 in HSE06), a Gaussian smearing of 0.01 eV is extrapolated to none, and the smooth cutoff's middle is 540 eV in r²SCAN, 510 eV in HSE06 and 510 eV in PBEsol. The search for lower electronic states was on for these energies.", "search": "Potentials only proposed the structures. 3,925 trials, many with annealing, varied the grains' slide and the boundary's number of atoms, in one coincidence cell alone, at the crystal's own composition. Most ran on the learned potential NEP89, and the learned potential PET-MAD ranked the best. The first two searches, which were independent, ended on the same energy. r²SCAN relaxed 3 candidates, and this is the lowest that ended soundly, or the simplest within 0.003 J/m² plus 0.7% of it. The cut is the weakest that the potential found in 559 trials, in the boundary's own repeat and a larger one. It tried flat and wavy cuts, and others from annealing which side each atom goes to, on a fitted count of broken bonds.", "lab_check": "Too few measurements could be compared to pass or fail our energies of oxides' boundaries. The mean error of r²SCAN was 0.83 J/m² for 2 loosely measured polycrystals, MgO and Al₂O₃ (45% of their size). Two or three ordered boundaries stood for each.", "our_tests": "These are of samples from all our crystals. Of 62 boundaries searched again, about three times as long and from other seeds, 4 fell by 3 to 5% in energy and no other by over 1%. In 30, grains 1.7 times as thick changed the energy by 1.3% on average (at most 6.5%), and the excess volume by 0.03 Å (10% of its mean). Relaxing 13 again, with no symmetry and the program's own tolerances and test for saddles, left 12 within 0.5%, while one grain of the other transformed. On six, VASP's r²SCAN was within 3% of our DFT code's in the work of separation, and in the energy within 4%, or 0.003 J/m² for a twin of 0.02.", "doubts": ["Its work of separation is an upper bound, as a larger repeat or a further search may find a weaker cut."], "geometry": {"disorientation_deg": 38.9, "lower_grain's_directions": {"x": "[1-10]", "y": "[1 1 -14]"}, "r²SCAN_lattice_constants_A": [4.204, 4.204, 4.204], "in_series": ["the misorientation of the (114) twin, on other planes through [1-10], at 64.8° (the plane's inclination to (114))"]}, "boundary_energy_J_m2": {"r²SCAN": 2.674, "HSE06": 2.6, "PBEsol": 2.5}, "work_of_separation_J_m2": {"r²SCAN": 1.86, "HSE06": 1.65, "PBEsol": 1.76}, "agreement": "The methods agree on the sign of the boundary's energy, and span 7% of r²SCAN's value. The methods agree on the sign of the work of separation, and span 11% of r²SCAN's value.", "r²SCAN_plain_faces": {"about": "r²SCAN relaxed the perfect crystal's slab, 14 Å thick or more and in its smallest repeat, at the flat cut on this plane that the potential found weakest. Where the grains' planes differ, it's the mean of their two slabs. Those faces may be polar, and then lie far above the reconstructed ones that a real crystal would have. The work to those faces is the work of that cleaving less the boundary's energy.", "work_of_cleaving_the_perfect_crystal_J_m2": 6.95, "work_of_separation_to_those_faces_J_m2": 4.27}, "r²SCAN_form": {"about": "A bond joins unlike atoms within 2.63 Å, so any between like atoms go uncounted. An atom is disturbed if its nearest shells, of twelve or more atoms, lie, as a root mean square, over a tenth of the shortest bond from their places in either grain. A hole's radius is the distance from its middle to the nearest nucleus. Counts are for one boundary.", "excess_volume_A3_per_A2": 0.63, "repeat_in_coincidence_cells": 1, "repeat's_area_A2": 44.0, "the_boundary's_plane_is": "no mirror or glide plane", "disturbed_atoms_per_nm2": 61.4, "net_bonds_missing_per_nm2": 18.2, "bonds_cut_in_separation_per_nm2": 27.3, "shortest_distances_A": {"bicrystal": {"Mg–Mg": 2.58, "Mg–O": 1.87, "O–O": 2.61}, "bulk": {"Mg–Mg": 2.97, "Mg–O": 2.1, "O–O": 2.97}}, "roomiest_hole's_radius_A": {"bicrystal": 2.36, "bulk": 1.82}}, "r²SCAN_sites": {"about": "The 12 most disturbed of the boundary's unlike sites, and then the bulk's.", "columns": ["element", "height_over_the_boundary_A", "in_each_repeat", "bonds", "shortest_bond_A", "mean_bond_A", "voronoi_volume_A3", "bader_charge_e"], "rows": [["Mg", -0.75, 1, 5, 1.9, 2.02, 9.4, 1.72], ["O", 1.81, 1, 5, 2.02, 2.05, 10.9, -1.73], ["Mg", 0.39, 1, 5, 2.02, 2.09, 12.1, 1.74], ["Mg", -0.06, 1, 5, 1.98, 2.01, 9.6, 1.72], ["Mg", -2.17, 1, 5, 1.87, 2.09, 10.9, 1.72], ["O", -2.45, 1, 4, 1.87, 1.95, 13.3, -1.7], ["O", 1.09, 1, 5, 1.97, 1.99, 9.3, -1.72], ["O", -2.02, 1, 6, 2.01, 2.09, 9.0, -1.74], ["O", -0.13, 1, 6, 2.09, 2.18, 11.0, -1.75], ["Mg", 1.12, 1, 5, 2.02, 2.08, 12.8, 1.75], ["Mg", 2.9, 1, 5, 2.0, 2.03, 9.6, 1.73], ["O", -0.98, 1, 5, 1.96, 2.03, 11.0, -1.73], ["Mg", "bulk", null, 6, 2.1, 2.1, 9.3, 1.74], ["O", "bulk", null, 6, 2.1, 2.1, 9.3, -1.74]]}, "band_edges_eV": {"about": "The bicrystal's levels are of its sampled k-points alone, which can miss their extremes by tenths of an eV, and a level within about 0.05 eV of an edge can't be told from it. The grains' edges are the perfect crystal's, aligned by the potentials at the atoms in their middles, and where the grains differ, the edge nearer to midgap is taken, and their offset alone narrows the cell's gap. A level beyond its edge, or a gap wider than the crystal's, comes from that sampling or the thin grains, and means only that no level was found in the gap there.", "r²SCAN": {"gap": 3.46, "the_perfect_crystal's_gap": 5.69, "highest_filled_level_over_the_valence_edge": 1.03, "lowest_empty_level_over_the_conduction_edge": -1.16, "upper_grain's_edges_over_the_lower's": -0.05}, "HSE06": {"gap": 4.38, "the_perfect_crystal's_gap": 6.55, "highest_filled_level_over_the_valence_edge": 0.97, "lowest_empty_level_over_the_conduction_edge": -1.15, "upper_grain's_edges_over_the_lower's": -0.05}, "PBEsol": {"gap": 2.68, "the_perfect_crystal's_gap": 4.62, "highest_filled_level_over_the_valence_edge": 0.96, "lowest_empty_level_over_the_conduction_edge": -0.93, "upper_grain's_edges_over_the_lower's": -0.05}}, "r²SCAN_other_forms": [{"repeat_in_coincidence_cells": 1, "boundary_energy_J_m2": 2.689, "excess_volume_A3_per_A2": 0.51}, {"repeat_in_coincidence_cells": 1, "boundary_energy_J_m2": 2.747, "excess_volume_A3_per_A2": 0.62}], "r²SCAN_structure": {"about": "The relaxed bicrystal, in Cartesian Å. One boundary lies at z = 15.63, and the other at about -2.", "cell": [[2.973, 0.0, 0.0], [-1.486, 14.788, 0.0], [0.0, 7.015, 31.255]], "atoms": ["Mg 2.23 2.43 0.06", "O 2.23 0.45 0.39", "Mg 0.74 12.85 0.54", "Mg 0.74 9.03 0.75", "O 0.74 11.00 0.82", "O 0.74 6.75 0.98", "Mg 0.74 4.73 1.32", "O 0.74 2.62 1.46", "Mg 0.74 0.53 1.83", "O -0.74 13.26 1.87", "Mg -0.74 11.05 2.12", "O -0.74 9.01 2.35", "Mg 2.23 6.98 2.48", "O 2.23 4.85 2.77", "Mg 2.23 2.79 3.01", "O 0.74 15.48 3.24", "Mg 0.74 13.34 3.42", "O 0.74 11.29 3.66", "Mg 0.74 9.17 3.79", "O 0.74 7.08 4.01", "Mg 0.74 5.03 4.25", "O 0.74 2.92 4.45", "Mg -0.74 15.62 4.71", "O -0.74 13.52 4.88", "Mg -0.74 11.40 5.10", "O -0.74 9.32 5.31", "Mg 2.23 7.25 5.50", "O 2.23 5.16 5.73", "Mg 2.23 3.08 5.95", "O 0.74 15.76 6.17", "Mg 0.74 13.66 6.36", "O 0.74 11.57 6.59", "Mg 0.74 9.47 6.78", "O 0.74 7.39 7.00", "Mg 0.74 5.32 7.22", "O 0.74 3.22 7.41", "Mg -0.74 15.92 7.64", "O -0.74 13.81 7.83", "Mg -0.74 11.70 8.05", "O -0.74 9.63 8.27", "Mg 2.23 7.54 8.50", "O 2.23 5.46 8.69", "Mg 2.23 3.39 8.90", "O 0.74 16.05 9.12", "Mg 0.74 13.96 9.28", "O 0.74 11.87 9.54", "Mg 0.74 9.75 9.75", "O 0.74 7.71 9.99", "Mg 0.74 5.62 10.20", "O 0.74 3.50 10.34", "Mg -0.74 16.24 10.57", "O -0.74 14.10 10.75", "Mg -0.74 12.00 10.99", "O -0.74 9.94 11.23", "Mg 2.23 7.81 11.52", "O 2.23 5.78 11.65", "Mg 2.23 3.73 11.88", "O 0.74 16.32 12.12", "Mg 0.74 14.25 12.17", "O 0.74 12.17 12.54", "Mg 0.74 10.06 12.68", "O 0.74 8.04 13.02", "O 0.74 3.79 13.18", "Mg 0.74 5.76 13.25", "Mg -0.74 16.72 13.46", "O -0.74 14.34 13.61", "Mg -0.74 12.36 13.93", "O 2.23 10.30 14.15", "Mg 2.23 8.08 14.52", "O 2.23 6.12 14.65", "Mg 0.74 14.81 14.88", "O -0.74 16.14 15.50", "Mg 0.74 10.22 15.57", "Mg 0.74 6.06 16.02", "O 0.74 13.35 16.09", "O 0.74 8.33 16.20", "O 2.23 10.85 16.72", "Mg 0.74 16.99 16.75", "Mg -0.74 14.26 17.20", "O 2.23 5.84 17.43", "Mg 0.74 11.88 17.61", "O -0.74 17.90 17.77", "Mg 2.23 9.25 17.86", "O 0.74 15.38 18.14", "Mg 0.74 6.67 18.53", "O -0.74 12.88 18.69", "Mg 2.23 4.21 18.70", "O 0.74 10.27 19.03", "Mg -0.74 16.46 19.24", "O 2.23 7.81 19.39", "Mg 0.74 13.91 19.72", "O 0.74 5.23 19.91", "Mg 2.23 11.33 20.08", "O 0.74 17.47 20.29", "Mg 0.74 8.84 20.49", "O -0.74 14.95 20.74", "Mg 2.23 6.25 20.96", "O 0.74 12.39 21.16", "Mg -0.74 18.51 21.33", "O 2.23 9.86 21.57", "Mg 0.74 16.00 21.78", "O 0.74 7.32 21.97", "Mg -0.74 13.43 22.22", "O 0.74 19.56 22.42", "Mg 0.74 10.90 22.63", "O -0.74 17.03 22.83", "Mg 2.23 8.37 23.03", "O 0.74 14.48 23.28", "Mg 0.74 5.80 23.47", "O 2.23 11.95 23.69", "Mg 0.74 18.08 23.92", "O 0.74 9.41 24.09", "Mg -0.74 15.56 24.29", "O 2.23 6.86 24.51", "Mg 0.74 12.97 24.76", "O -0.74 19.12 24.96", "Mg 2.23 10.48 25.17", "O 0.74 16.57 25.34", "Mg 0.74 7.90 25.53", "O -0.74 14.00 25.86", "Mg 0.74 20.14 26.02", "O 0.74 11.54 26.23", "Mg -0.74 17.59 26.55", "O 2.23 8.92 26.57", "Mg 0.74 15.13 26.73", "O 0.74 6.42 27.11", "Mg 2.23 12.56 27.39", "O 0.74 18.69 27.48", "Mg 0.74 9.93 27.65", "O -0.74 15.97 27.82", "Mg 2.23 7.54 28.05", "Mg -0.74 19.60 28.51", "O 2.23 10.95 28.54", "O 0.74 13.47 29.05", "O 0.74 8.46 29.16", "Mg 0.74 15.74 29.24", "Mg 0.74 11.58 29.68", "O 0.74 20.45 29.75", "Mg 0.74 6.99 30.37", "O -0.74 15.69 30.61", "Mg 2.23 13.73 30.73", "O 2.23 11.50 31.10"]}, "run_times": ["search for the boundary's low forms, on the learned potential NEP89 (in LAMMPS) and the learned potential PET-MAD, 4 runs: 1,440 to 1,973 s each on 16 vCPUs (AMD EPYC, Intel Xeon).", "r²SCAN relaxation of the bulk, in our DFT code (2 atoms): 5 s on 16 vCPUs (AMD EPYC).", "r²SCAN relaxation of one form of the boundary, with single points of it and of the perfect crystal, in our DFT code, 3 runs (140 to 142 atoms): 163 to 280 s each on 16 vCPUs (Intel Xeon).", "r²SCAN single points of the bicrystal and the perfect crystal, in our DFT code (142 atoms): 1,205 s on 16 vCPUs (Intel Xeon).", "search for the weakest cut, on the learned potential PET-MAD, 2 runs (142 to 284 atoms): 191 to 422 s each on 16 vCPUs (AMD EPYC, Intel Xeon).", "r²SCAN relaxation and single point of the cleaved cell, in our DFT code, 2 runs (142 atoms): 6,766 to 13,378 s each on 16 vCPUs (Intel Xeon).", "r²SCAN relaxation and single point of the cleaved cell, in our DFT code, 5 runs (68 to 284 atoms): 26 to 76 s each on one H100.", "search for the weakest cut, which found no neutral one: 31 s on 16 vCPUs (Intel Xeon).", "search for the weakest cut, by annealing on broken bonds and then on the learned potential PET-MAD (284 atoms): 904 s on 16 vCPUs (AMD EPYC).", "r²SCAN single point of the bicrystal, on the k-points of its wider cleaved cell, in our DFT code (142 atoms): 13 s on one H100.", "HSE06 relaxation of the bulk, in our DFT code (2 atoms): 25 s on 16 vCPUs (AMD EPYC).", "HSE06 single points of the bicrystal and the perfect crystal, in our DFT code (142 atoms): 83 s on one H100.", "HSE06 single point of the cleaved cell, in our DFT code (284 atoms): 91 s on one H100.", "HSE06 single point of the bicrystal, on the k-points of its wider cleaved cell, in our DFT code (142 atoms): 47 s on one H100.", "PBEsol relaxation of the bulk, in our DFT code (2 atoms): 5 s on 16 vCPUs (AMD EPYC).", "PBEsol single points of the bicrystal and the perfect crystal, in our DFT code (142 atoms): 15 s on one H100.", "PBEsol single point of the cleaved cell, in our DFT code (284 atoms): 24 s on one H100.", "PBEsol single point of the bicrystal, on the k-points of its wider cleaved cell, in our DFT code (142 atoms): 15 s on one H100.", "r²SCAN single points of the bicrystal and the perfect crystal, in our DFT code, 2 runs (140 atoms): 16 to 22 s each on one H100.", "search for the perfect crystal's weakest flat cut, on the learned potential PET-MAD (68 atoms): 116 s on 8 vCPUs (AMD EPYC)."]}